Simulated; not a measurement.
{"film": "amorphous In–Zn oxide (In:Zn = 2:1)", "defect": "an oxygen vacancy", "method": "Plane-wave PAW DFT in VASP 6.6.1, with the potentials In_d, Ga_d_GW, Zn, O and H, at 450 eV, in a periodic amorphous cell of about 72 metal atoms, made self-consistent at the one k-point (¼, ¼, ¼). Each run begins with a rough one in PBEsol, which in a charged cell gives a BRMIX warning, as it starts from neutral atoms. Every run is a single point at a structure that r²SCAN relaxed in our DFT code, in a cell that a learned potential had quenched. A defect's structure is a minimum from a search about one site. It needn't be the lowest there, nor its charge the stable one. The cell has one defect for about 100 O, and a uniform background cancels any charge. Its O are matched to the perfect film's by the least movement, which also names any vacant site, and a distance from the defect is from the nearest of that site and its H. r²SCAN and LAK are meta-GGAs, and HSE06 is a screened hybrid. A quadrupole coupling, as NMR sees it, is C_Q = eQV_zz/h, where V_zz is the largest principal value in size of the electric field gradient at the nucleus, with the atoms at rest and no spin. η is that tensor's asymmetry, from 0 to 1, and near 1 the sign of C_Q means little. Q is 2.85783 for ²H, −25.58 for ¹⁷O, 772 for ¹¹⁵In, 107 for ⁷¹Ga and 122 for ⁶⁷Zn, in mb (Pyykkö, Mol. Phys. 116, 1328, 2018), the last good to 8%. The cores are frozen, so their polarisation is left out. The atoms described are any H, any hydroxyl's O, the nearest metal to any H on metal and, where electrons are trapped, the nearby metal or pair of metals whose spheres gain most s electrons in r²SCAN. Beside an H, those must also match the metals that hold the electrons in our DFT code. If that leaves no O or no metal, the most changed one is added, which is that within 4 Å whose 1s level the defect moves most, up or down. In, Ga and Zn count as bonded to O within 2.65, 2.35 and 2.5 Å, and to H within 2.45, 2.2 and 2.25, and H to O within 1.3.", "film's_making": "The film is modelled by 8 cubic, periodic and stoichiometric cells of 168 atoms, with no surface and no hydrogen of their own. A learned potential cooled each from a melt, at 30 K/ps from 1,900 to 700 K, at no pressure. Most compositions were cooled more slowly, but those like this one then tend to crystallise. r²SCAN relaxed the cells to zero pressure, though a cube keeps a shear stress of about 1 GPa, and aged them: it put a vacancy (neutral, and +2) or a proton at each O, or a hydride beside each metal atom, relaxed, undid that and relaxed again, and kept any form that was over 0.04 eV lower with no O–O or metal–metal bond. A wider search can still find lower ones. A sputtered or ALD film isn't made so, and its structure may differ.", "known_errors": "Against PySCF's r²SCAN with all electrons in 11 small molecules, the gradients at In, Ga and Zn were on average 10 to 12% too small with the usual potentials, and 2 to 4% with semicore ones, which free the next s and p shells. With either they were about 4% too small at O, and 3% too large at H. In four cells of amorphous InGaZnO₄, semicore potentials raised In's by 10%, Ga's by 9% and Zn's by 4%. No value here is corrected for that. In five defects' cells with the usual potentials, a cutoff of 600 eV or four k-points moved an element's in r²SCAN by under 1% on average. No larger cell was tried, and no second code has repeated a film.", "lab_check": "Against seven measured couplings of Zn, Ga and O in crystalline oxides and hydroxides, r²SCAN's median miss was 20%, which misses our bar of 15%, LAK's 20% and HSE06's 18%. r²SCAN's were 20 to 26% too small at three Ga, 43% at the one Zn, and up to 17% too large at three O. With semicore potentials, which we tried afterwards, its median miss was 18%. We found none at In or H, or in a film.", "series": "Quadrupole couplings: oxygen vacancies in amorphous In–Zn oxide (In:Zn = 2:1)", "cell": {"name": "cell 3, site 115", "atoms_with_no_defect": "In48 Zn24 O96", "side_Å": 13.03, "film's_density_g/cm³": 6.48}, "charge": "0", "metals_about_the_vacant_site_in_the_perfect_film": "In3Zn", "atoms_within_4_Å_of_the_defect_or_described_below,_by_their_numbers_in_this_cell,_xyz_in_Å": "the vacant site: 0.00 0.00 0.00; Zn 53: 0.79 -0.51 -1.50; In 36: -1.60 0.25 -0.88; O 130: 2.00 1.07 -0.60; O 122: -0.74 0.63 2.18; In 33: 0.83 -0.81 2.16; In 10: 0.45 2.71 -0.06; O 110: -1.65 2.32 -0.11; O 82: -0.18 -2.58 1.34; O 75: -2.73 -1.17 0.12; O 80: 1.97 -2.09 -1.37; O 149: 1.11 -0.42 -3.45; O 156: 0.69 3.05 -2.10; O 126: 1.35 3.06 1.77; O 114: 2.71 -1.68 2.05; Zn 52: -0.03 2.27 3.08; Zn 66: 2.94 -2.50 0.23; O 88: -2.99 0.81 -2.40; O 93: 1.74 0.79 3.50; In 30: -1.93 -0.53 3.46", "about_this_form": ["In r²SCAN this form's highest filled level lies 0.3 to 0.7 eV under the conduction edge. "], "nuclei": [{"nucleus": "¹⁷O of atom 126", "is": "the most changed O within 4 Å", "neighbours_(and_how_many_O_each_metal_has)": "Zn at 2.05 Å (5 O), In at 2.07 Å (5 O), In at 2.20 Å (5 O), In at 2.38 Å (6 O)", "from_the_defect_Å": 3.78, "in_the_perfect_film": "In at 2.09 Å (5 O), In at 2.10 Å (5 O), Zn at 2.11 Å (5 O), In at 2.20 Å (5 O)", "moved_from_there_Å": 0.29, "in_the_perfect_film_in_r²SCAN": {"C_Q_MHz": 3.36, "η": 0.4}, "C_Q_MHz": {"r²SCAN": 4.37, "LAK": 4.08, "HSE06": 4.6}, "η": {"r²SCAN": 0.51, "LAK": 0.51, "HSE06": 0.52}}, {"nucleus": "¹¹⁵In of atom 36", "is": "a metal with a share of the trapped electrons", "neighbours": "O at 2.07, 2.14 and 2.22 Å; nearest metal Zn at 2.58 Å", "from_the_defect_Å": 1.84, "in_the_perfect_film": "O at 2.05, 2.07, 2.15, 2.20 and 2.23 Å; nearest metal In at 3.18 Å", "moved_from_there_Å": 0.65, "s_electrons_gained_in_r²SCAN": 0.15, "in_the_perfect_film_in_r²SCAN": {"C_Q_MHz": -223, "η": 0.56}, "C_Q_MHz": {"r²SCAN": 302, "LAK": 304, "HSE06": 321}, "η": {"r²SCAN": 0.93, "LAK": 0.98, "HSE06": 0.97}}, {"nucleus": "⁶⁷Zn of atom 53", "is": "a metal with a share of the trapped electrons", "neighbours": "O at 1.98, 1.98 and 2.18 Å; nearest metal In at 2.58 Å", "from_the_defect_Å": 1.77, "in_the_perfect_film": "O at 1.91, 1.93, 1.93 and 2.22 Å; nearest metal Zn at 2.91 Å", "moved_from_there_Å": 0.28, "s_electrons_gained_in_r²SCAN": 0.05, "in_the_perfect_film_in_r²SCAN": {"C_Q_MHz": 30.8, "η": 0.59}, "C_Q_MHz": {"r²SCAN": 17.8, "LAK": -18.6, "HSE06": -19.1}, "η": {"r²SCAN": 0.99, "LAK": 0.97, "HSE06": 0.96}}], "other_atoms_within_4_Å": {"columns": "the atom (and its neighbours), its distance from the defect in Å, C_Q in MHz in the perfect film in r²SCAN, the same here in r²SCAN, LAK and HSE06, and η here in r²SCAN", "rows": ["O 130 (In3Zn) 2.34 -2.35 -2.23 -2.06 -2.40 0.68", "O 122 (In2Zn) 2.39 2.93 4.11 3.92 4.28 0.40", "In 33 (5 O) 2.45 -67 -280 -277 -297 0.95", "In 10 (5 O) 2.74 127 291 289 305 0.97", "O 110 (In4) 2.85 2.63 2.40 2.23 2.55 0.88", "O 82 (In2Zn) 2.91 4.03 5.45 5.11 5.71 0.80", "O 75 (In3) 2.97 2.87 3.83 3.57 3.97 0.43", "O 80 (Zn4) 3.18 -1.07 1.15 1.13 1.16 0.35", "O 149 (InZn2) 3.65 4.26 3.55 3.28 3.83 0.48", "O 156 (In3) 3.77 -4.43 4.33 -3.99 4.65 0.98", "O 114 (In2Zn2) 3.79 -3.01 -3.35 -3.13 -3.57 0.13", "Zn 52 (5 O) 3.82 -12.1 -18.5 -18.8 -19.4 0.61", "Zn 66 (4 O) 3.87 26.8 23.9 24.3 24.4 0.47", "O 88 (In4, was In3) 3.92 4.54 2.20 1.98 2.39 0.28", "O 93 (In3Zn) 3.99 2.62 3.25 3.03 3.49 0.83", "In 30 (5 O) 4.00 341 378 374 400 0.48"]}, "run_times": ["r²SCAN ground state, with core levels and field gradients, in VASP, 2 runs (167 to 168 atoms): 619 to 779 s each on 16 vCPUs (AMD EPYC, Intel Xeon).", "LAK ground state, with core levels and field gradients, in VASP (167 atoms): 543 s on 16 vCPUs (Intel Xeon).", "HSE06 ground state, with core levels and field gradients, in VASP (167 atoms): 3,464 s on 16 vCPUs (AMD EPYC)."]}